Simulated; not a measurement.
{"formula": "Li3BS3", "space_group": "Pnma", "property": "electronic permittivity and Born charges", "method": {"name": "HSE06 perturbation theory, with the ions held, on the structure from r²SCAN", "program": "our DFT code", "known_error": "In our tests of HSE06 on 19 crystals without moments, the electronic permittivity was typically 2% from the measured one, and at worst 35% too low."}, "notes": ["The indices and the reflectance, at normal incidence, hold well below the gap and above the vibrations, and the polarisability is by Clausius and Mossotti's relation. A single permittivity is a mean over directions, and the single index and the reflectance follow from the mean electronic permittivity. The principal indices are listed lowest first, and the birefringence is their spread.", "Tensors have x along a and y in the plane of a and b, and a Born tensor is that of the atom at its site's listed position, with a row for each direction of the field. An element's sites are numbered in the structure's order.", "The structure's stability wasn't tested in HSE06.", "The remaining notes are on the crystal's structure and ground state.", "The gap in r²SCAN is typically 20 to 30% too narrow, by our tests."], "caution": "The crystal's structure or ground state is in some doubt; see the notes after the results.", "structure": {"cell": {"a": 8.117, "b": 10.099, "c": 6.164}, "sites": [["Li", "4c", 0.0045, 0.25, 0.0479], ["Li", "8d", 0.17, 0.5095, 0.6039], ["B", "4c", 0.3809, 0.25, 0.8824], ["S", "4c", 0.2976, 0.25, 0.1584], ["S", "8d", 0.078, 0.5939, 0.2417]], "relaxed_in": "r²SCAN", "starting_structure": "a measured one from the Crystallography Open Database"}, "values": {"electronic_permittivity": 3.52, "refractive_index": 1.88, "principal_refractive_indices": [1.75, 1.917, 1.957], "birefringence": 0.207, "reflectance_below_the_gap": 0.093, "electronic_polarisability_Å3_per_formula_unit": 13.8, "electronic_permittivity_tensor": [[3.06, 0, 0], [0, 3.83, 0], [0, 0, 3.67]], "born_charges_e": [{"site": "Li1", "mean": 1.05, "tensor": [[1.08, 0, 0.12], [0, 0.82, 0], [-0.17, 0, 1.25]]}, {"site": "Li2", "mean": 1.05, "tensor": [[1.02, -0.03, 0.04], [-0.02, 1.21, -0.35], [0.12, -0.25, 0.92]]}, {"site": "B", "mean": 1.48, "tensor": [[0.12, 0, -0.81], [0, 2.34, 0], [-0.94, 0, 1.96]]}, {"site": "S1", "mean": -1.55, "tensor": [[-1.14, 0, 0.32], [0, -1.38, 0], [0.32, 0, -2.13]]}, {"site": "S2", "mean": -1.54, "tensor": [[-1.05, -0.13, -0.16], [-0.15, -2.1, -0.3], [-0.1, -0.38, -1.46]]}]}, "ground_state": {"method": "r²SCAN", "program": "our DFT code", "energy_above_hull_meV_per_atom": 0, "magnetic_order": "none"}, "notes_on_the_results": {"notes": ["The remaining notes are on the crystal's structure and ground state.", "Only estimates put some other structures of this formula higher, so one may still be lower. They rest partly on a stored DFT result in ABINIT's r²SCAN, shifted by a fit to the scale of our DFT code's r²SCAN, and partly on a structure that a learned potential relaxed, and DFT didn't."]}, "run_times": {"this_property": ["Our DFT code, HSE06 single point (28 atoms, 8 k-points): 16 s on 16 vCPUs (AMD EPYC).", "Our DFT code, HSE06 DFPT permittivity and Born charges with their ground state (28 atoms, 8 k-points, further k-points of its own for the field's response): 48 s on 32 vCPUs (AMD EPYC).", "Together these used 30 vCPU-minutes."]}}